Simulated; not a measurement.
{"formula": "CaTa2O6", "space_group": "C2/m", "property": "Seebeck coefficient against doping and temperature", "of": {"carriers": "electrons"}, "method": {"name": "Boltzmann equation at a constant relaxation time, on r²SCAN's bands with spin–orbit coupling", "program": "The DFT code and BoltzTraP2 26.3.1", "known_error": "In our only tests with gaps over 1 eV in r²SCAN, on three oxides and TiCoSb, whose gaps reach 2.2 eV, it fell short of all 14 measured coefficients, typically by a third."}, "notes": ["BoltzTraP2 interpolated the bands from 353 k-points that symmetry leaves distinct, and misses further points near the edges by about 1 meV.", "Each mass is that of one parabolic band with as many electrons and the same conductivity or Seebeck coefficient.", "While one sign of carrier conducts, the coefficient depends on how the relaxation time changes with energy, and not on its length. The second set of values has scattering in proportion to the density of states, which in doped crystals missed measurements by more, nearly always falling short, and sometimes had the wrong sign.", "Doping only moves the Fermi level in the static crystal's bands, which is crude at 10²¹ per cm³. Phonon drag and polarons are left out, and whether the crystal can be so doped or so heated isn't calculated.", "The remaining notes are on the crystal's structure and ground state.", "In a wide-gap oxide of Ti, V, Nb, Ta, Mo or W, the gap in r²SCAN is typically 0 to 15% below the measured edge of absorption, by our tests."], "caution": "Some of these results are doubtful; see the notes after them.", "values": {"net_doping_per_cm3": [1e+18, 1e+19, 1e+20, 1e+21], "seebeck_coefficient_microvolt_per_K": {"300 K": [-577, -380, -195, -98], "600 K": [-708, -510, -318, -159], "900 K": [-774, -576, -379, -194]}, "seebeck_coefficient_with_scattering_by_density_of_states_microvolt_per_K": {"300 K": [-517, -320, -138, 0], "600 K": [-612, -414, -220, -54], "900 K": [-678, -480, -284, -102]}, "seebeck_coefficient_by_axis_microvolt_per_K": {"best conducting": {"300 K": [-580, -383, -199, -108], "600 K": [-719, -521, -329, -169], "900 K": [-783, -585, -388, -201]}, "second": {"300 K": [-570, -373, -186, -70], "600 K": [-678, -480, -287, -126], "900 K": [-742, -544, -347, -163]}, "third": {"300 K": [-570, -373, -183, -29], "600 K": [-660, -461, -266, -98], "900 K": [-734, -536, -340, -167]}}, "conductivity_over_relaxation_time_1e18_per_ohm_m_s": {"300 K": [0.021, 0.21, 2.0, 17], "600 K": [0.017, 0.17, 1.7, 15], "900 K": [0.013, 0.13, 1.3, 11]}, "conductivity_over_relaxation_time_by_axis_1e18_per_ohm_m_s": {"best conducting": {"300 K": [0.045, 0.44, 4.3, 40], "600 K": [0.039, 0.39, 3.8, 35], "900 K": [0.031, 0.31, 3.1, 28]}, "second": {"300 K": [0.014, 0.14, 1.3, 9.1], "600 K": [0.0099, 0.099, 0.95, 7.0], "900 K": [0.0065, 0.065, 0.63, 5.1]}, "third": {"300 K": [0.0046, 0.045, 0.44, 2.4], "600 K": [0.003, 0.03, 0.28, 1.8], "900 K": [0.0018, 0.018, 0.18, 1.3]}}, "fermi_level_above_the_conduction_band_bottom_eV": {"300 K": [-0.11, -0.05, 0.02, 0.15], "600 K": [-0.29, -0.17, -0.04, 0.11], "900 K": [-0.5, -0.32, -0.14, 0.06]}, "conductivity_mass_in_electron_masses": {"300 K": [1.3, 1.3, 1.4, 1.6], "600 K": [1.6, 1.6, 1.7, 1.9], "900 K": [2.1, 2.1, 2.2, 2.5]}, "seebeck_mass_in_electron_masses": {"300 K": [1.9, 1.9, 2.0, 3.5], "600 K": [2.6, 2.6, 2.7, 3.3], "900 K": [2.9, 2.9, 2.9, 3.0]}, "highest_power_factor_over_relaxation_time_1e10_W_per_m_K2_s": {"300 K": 16, "600 K": 37, "900 K": 43}, "doping_at_that_power_factor_per_cm3": {"300 K": 1e+21, "600 K": 1e+21, "900 K": 1e+21}, "seebeck_coefficient_at_that_power_factor_microvolt_per_K": {"300 K": -98, "600 K": -159, "900 K": -194}, "with_a_coefficient_of_at_least_100_microvolt_per_K": {"highest_power_factor_over_relaxation_time_1e10_W_per_m_K2_s": {"300 K": 14}, "doping_at_that_power_factor_per_cm3": {"300 K": 8e+20}, "seebeck_coefficient_at_that_power_factor_microvolt_per_K": {"300 K": -100}}, "gap_of_these_bands_eV": 4.74}, "structure": {"cell": {"a": 9.976, "b": 3.817, "c": 7.241, "beta": 116.1}, "sites": [["Ca", "2a", 0, 0, 0], ["Ta", "4i", 0.1785, 0, 0.626], ["O", "4i", 0.0158, 0, 0.6862], ["O", "4i", 0.2995, 0, 0.4336], ["O", "4i", 0.3369, 0, 0.8786]], "relaxed_in": "r²SCAN", "starting_structure": "a calculated one from the Alexandria database"}, "ground_state": {"method": "r²SCAN", "program": "dft", "energy_above_hull_meV_per_atom": 46, "magnetic_order": "none"}, "notes_on_the_results": {"notes": ["The bands have a gap of 4.74 eV, against a gap of 4.75 eV without spin–orbit coupling.", "Within 0.3 eV of their bottom, the conduction bands have minima at the zone-boundary point k = (1, 0, 0) (one valley) and at a point near k = (1, 0.31, −0.08) (2 valleys, 0.17 eV higher). Here k is in the reciprocal axes of the conventional cell. Valleys with a barrier of under 15 meV between them count as one.", "The values without an axis are for grains of all orientations side by side. In so low a symmetry the axes are the conductivity's principal ones, which are found anew at each doping and temperature. It can conduct under 5% as well along the third as it does at best, so the coefficient there is of little use.", "The highest power factor is sought among the dopings of 10¹⁷ to 10²¹ per cm³ that give the coefficient the carriers' own sign, and leave the Fermi level within 0.5 eV of the gap. At 300, 600 and 900 K it is still rising at one of those limits. At 300 K its coefficient is under 100 μV/K in size, so the carriers' own conduction of heat would leave a poor thermoelectric.", "The remaining notes are on the crystal's structure and ground state.", "The crystal lies 46 meV per atom above another structure of this formula, a measured one (COD 9012587) in space group Pnma."]}, "run_times": {"this_property": ["r²SCAN+SOC single point with band energies, 2 runs (9 atoms, 72 k-points): 15 s (bands at 104 k-points) and 27 s (bands at 281 k-points) on 16 vCPUs (AMD EPYC).", "BoltzTraP2, band interpolation and Boltzmann transport (9 atoms, 11 bands, 353 irreducible k-points): 6 s on 4 vCPUs (AMD EPYC).", "BoltzTraP2, band interpolation and search for valleys (9 atoms, 11 bands, 353 irreducible k-points): 3 s on 4 vCPUs (AMD EPYC).", "Together these used 12 vCPU-minutes."]}}